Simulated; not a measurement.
{"material": "amorphous ZrO₂", "defect": "Lu in place of Zr", "method": "These results are calculated by density functional theory, in the hybrid HSE06 unless a key names another functional. The film is modelled by 6 periodic cells, with no surface, which were chosen from 12 for a low energy and a wide gap. First the learned potential PET-MAD-S 1.6 quenched them from the melt at about 70 K/ps, with springs to keep hot anions from pairing. r²SCAN then aged each by keeping whichever of over 100 local disturbances lowered it, and r²SCAN+rVV10 relaxed it to zero stress. Plain r²SCAN then relaxed its atoms once more. Each site is a random Zr atom of a cell. The film only relaxes about the defect, and isn't melted or annealed with it, so an impurity that was there during growth may be bonded otherwise. Our plane-wave PAW DFT code relaxed each charge at fixed volume and spin, first in r²SCAN (500 eV) from distorted starts and from the neighbouring charges' structures, and then in HSE06 (450 eV) from the best of those, at Γ. Spin–orbit coupling and zero-point motion are left out. Charged cells have Kumagai and Oba's correction, and vertical levels that of Gake et al., both in our own code, with the film's dielectric constants from perturbation theory in r²SCAN, at Γ in one to three of its cells.", "known_error": "In our tests, mostly on vacancies, H and main-group guests in oxides and nitrides, a site's thermodynamic level in HSE06 moved by 0.05 eV in VASP at the same structures (root mean square), by 0.2 in a cell four times as large, and by 0.2 with 60% more starts, which moved a mean of six sites by 0.1. Most hardly moved, and a few by 1 eV or more. Those starts moved HSE06's vertical levels by 0.4 eV, and formation energies in both HSE06 and r²SCAN by 0.2, apart from two sites in Si₃N₄. Where we compared them, HSE06's gaps of such cells lay from about 1.5 eV under measured ones (SiO₂ and AlN) to about 1 over (Nb₂O₅), so whether a level near an edge is in a real film's gap isn't settled.", "check_against_measurements": "In HSE06, eleven vertical levels in amorphous oxides were 0.9 eV from measured absorption, photoemission and detrapping energies (root mean square), which misses our bar of 0.6, though an absorption also has the attraction that these leave out. The error in a change was 1.2 eV, against 2.1 for predicting none. HSE06's thermodynamic levels in two silicate glasses failed against redox potentials in melts: under 80% of pairs were in order, and changes were worse than predicting none. A melt compensates each charge and these cells don't, and the errors follow the defect's charge, by about 1 eV for each unit.", "definitions": "A level is the Fermi level at which two relaxed charges are equal in energy, whatever barrier lies between them. A vertical level keeps the atoms of its first charge, and has no attraction between electron and hole. Each method's edges are its own highest filled and lowest empty levels of the same cell with nothing added. They can be tail states, and they and the film's own traps can lie on the miscoordinated atoms that a fast quench leaves. U is the level at which a charge gains an electron less that at which it loses one. It is given only at sites where every carrier is on or beside the defect, and the spin on the Lu changes in both steps with no bond between anions made or broken, so its mean needn't be the difference of the mean levels. A carrier counts as spread if under about half of it lies in a sphere of 15 atoms' volume. So small a cell can't hold a shallow, hydrogen-like state. A state with no unpaired electron is spin-restricted. Each method has its own state of each charge, which is the lowest that it found, except that one with a spread carrier has to be 0.7 eV lower to count, and one with a carrier trapped elsewhere 0.5 eV. Charges that weren't tried can be lower, as the film itself can trap further carriers. A bond is any contact within 0.45 Å of the covalent radii's sum that no third atom bridges at over 80°. Formation energies have the Fermi level at the method's own valence edge, and exchange atoms with hcp Lu and ω-Zr. They leave out what the glass itself gained, where undoing the defect shows a gain. If the Lu held all the change, its formal valence would be the charge plus 4. An atom's spin or share is that in its Voronoi cell.", "charges_tried": ["0", "−1"], "site": "2 of 6", "place_angstrom": [6.38, 8.25, 8.31], "bonds_of_the_Zr_that_was_there_in_r2scan": "O at 1.98, O at 2.03, O at 2.07, O at 2.16, O at 2.28, O at 2.30, O at 2.38 Å", "the_host_cells_atoms_by_number_of_bonds_in_r2scan": {"O": {"2": 3, "3": 43, "4": 26}, "Zr": {"5": 1, "6": 15, "7": 16, "8": 4}}, "structure_before_relaxing_made_from_the_r2scan_host": {"lattice_angstrom": [[10.861, 0.151, -0.11], [0.15, 10.76, 0.045], [-0.113, 0.045, 11.464]], "positions_angstrom": {"O1": [0.73, 4.31, 7.29], "O2": [6.19, 6.11, 2.67], "O3": [8.78, 1.59, 7.95], "O4": [4.35, 8.71, 2.46], "O5": [4.2, 3.57, 3.59], "O6": [9.13, 3.8, 9.23], "O7": [7.6, 9.47, 9.8], "O8": [1.07, 7.69, 3.89], "O9": [5.86, 8.81, 6.15], "O10": [7.68, 1.45, 10.52], "O11": [7.83, 4.8, 4.19], "O12": [6.76, 4.52, 10.33], "O13": [4.13, 9.44, 11.27], "O14": [4.54, 1.29, 11.32], "O15": [1.92, 7.58, 10.97], "O16": [0.41, 2.26, 9.18], "O17": [2.06, 2.89, 0.31], "O18": [6.11, 3.83, 1.19], "O19": [1.89, 5.22, 5.14], "O20": [6.24, 3.5, 5.52], "O21": [0.19, 0.56, 0.43], "O22": [4.6, 7.07, 7.99], "O23": [7.41, 7.14, 4.8], "O24": [0.77, 10.2, 3.79], "O25": [3.66, 10.44, 4.67], "O26": [0.07, 10.2, 6.84], "O27": [3.08, 10.4, 7.68], "O28": [3.69, 4.33, 6.91], "O29": [3.76, 1.9, 5.94], "O30": [10.2, -0.07, 9.42], "O31": [2.92, 2.02, 8.66], "O32": [1.68, 2.32, 4.25], "O33": [6.6, 6.89, 9.81], "O34": [0.8, 1.76, 6.66], "O35": [5.22, 6.02, 5.3], "O36": [10.17, 5.62, 4.28], "O37": [10.24, 1.79, 2.98], "O38": [8.07, 9.63, 7.39], "O39": [2.84, 6.3, 2.16], "O40": [9.06, 10.29, 1.9], "O41": [8.75, 6.04, 10.92], "O42": [6.71, 9.46, 3.83], "O43": [2.85, 5.44, 9.22], "O44": [2.15, 10.86, 10.16], "O45": [7.63, 2.49, 3.04], "O46": [9.8, 7.99, 6.16], "O47": [0.65, 5.04, 10.47], "O48": [8.58, 4.92, 1.79], "O49": [0.96, 8.74, 9.03], "O50": [7.55, 6.92, 7.42], "O51": [1.6, 6.89, 7.17], "O52": [6.26, 4.65, 7.89], "O53": [5.37, 1.07, 2.92], "O54": [9.03, 4.99, 6.86], "O55": [10.57, 6.73, 1.85], "O56": [10.1, 6.87, 8.51], "O57": [10.09, 3.06, 0.39], "O58": [6.09, 0.96, 6.67], "O59": [9.24, 8.35, 3.64], "O60": [0.41, 4.04, 2.4], "O61": [6.71, 10.44, 1.16], "O62": [7.72, 7.58, 1.28], "O63": [10.16, 8.82, 0.2], "O64": [8.83, 10.87, 4.72], "O65": [4.8, 6.33, 11.43], "O66": [9.67, 2.81, 5.3], "O67": [4.3, 3.73, 10.22], "O68": [3.55, 7.81, 4.91], "O69": [1.77, 8.99, 1.58], "O70": [2.76, 0.76, 2.15], "O71": [5.67, 1.89, 8.96], "O72": [5.43, 10.08, 8.53], "Zr73": [6.92, 5.76, 0.53], "Zr74": [5.48, 7.71, 4.08], "Zr75": [2.1, 3.29, 6.04], "Zr76": [3.45, 6.35, 6.39], "Zr77": [9.7, 1.86, 10.3], "Zr78": [2.2, 3.52, 9.95], "Zr79": [5.98, 2.73, 10.94], "Zr80": [10.01, 8.99, 7.95], "Zr81": [4.66, 10.47, 6.44], "Zr82": [8.51, 6.56, 3.11], "Zr83": [-0.11, 6.03, 6.3], "Zr84": [7.44, 0.43, 2.96], "Zr85": [0.94, 1.93, 1.68], "Zr86": [8.24, 5.58, 8.99], "Zr87": [4.92, 5.52, 9.45], "Zr88": [8.14, 9.26, 0.3], "Zr89": [8.09, 9.03, 5.37], "Zr90": [9.41, 3.56, 3.41], "Zr91": [4.7, 10.61, 1.38], "Zr92": [7.22, 0.53, 8.55], "Zr93": [1.25, 6.65, 9.27], "Zr94": [5.25, 2.88, 7.09], "Zr95": [7.05, 5.39, 6.02], "Zr96": [2.51, 9.1, 3.61], "Zr97": [10.63, 8.91, 2.32], "Zr98": [10.33, 5.08, 0.46], "Zr99": [10.6, 0.93, 4.9], "Zr100": [3.9, 0.38, 9.58], "Zr101": [9.94, 3.18, 7.4], "Zr102": [0.9, 9.53, 11.03], "Zr103": [3.56, 7.54, 0.77], "Zr104": [1.12, 0.43, 8.23], "Zr105": [6.09, 3.96, 3.24], "Zr106": [1.28, 5.77, 3.23], "Zr107": [3.61, 1.68, 3.81], "Lu108": [6.38, 8.25, 8.31]}}, "gap_in_hse06_ev": 5.35, "gap_in_r2scan_ev": 4.2, "levels": [{"charges": "0/−1", "above_valence_edge_in_hse06_ev": 0.81, "below_conduction_edge_in_hse06_ev": 4.54, "above_valence_edge_in_r2scan_ev": 0.34, "notes_on_hse06": ["Here the spin changes on the atoms beside the Lu, and hardly on the Lu itself."]}], "vertical_levels": [{"from_charge": "0", "to_charge": "−1", "above_valence_edge_in_hse06_ev": 2.41, "below_conduction_edge_in_hse06_ev": 2.94}], "states_in_hse06": [{"charge": "0", "unpaired_electrons": 1, "carriers": "on or beside the defect", "lowest_of_the_charges_tried_at_fermi_levels": "below 0.81 eV", "formation_energy_in_r2scan_ev": 2.39, "bonds_of_the_added_Lu": "O at 2.08, O at 2.11, O at 2.12, O at 2.25, O at 2.27, O at 2.40, O at 2.42 Å", "atoms_with_most_spin": [{"atom": "O50", "spin": 0.55, "from_the_added_atom_angstrom": 2.1, "bonds": "Lu at 2.12, Zr at 2.13, Zr at 2.18 Å"}, {"atom": "O33", "spin": 0.36, "from_the_added_atom_angstrom": 2.1, "bonds": "Lu at 2.11, Zr at 2.16, Zr at 2.17, Zr at 2.67 Å"}], "other_minima": [{"uncorrected_energy_over_this_in_hse06_ev": -0.1, "unpaired_electrons": 1, "carriers": "some trapped elsewhere in the film"}, {"uncorrected_energy_over_this_in_hse06_ev": 0.41, "unpaired_electrons": 1}], "unpaired_electrons_tried_in_either_method": [1], "starts": {"HSE06": 4, "r²SCAN": 10}, "largest_force_ev_per_angstrom": 0.031, "relaxed_positions_of_atoms_that_moved_over_0.15_angstrom": {"O33": [6.66, 6.8, 9.59], "O65": [4.92, 6.43, 11.37], "O72": [5.37, 10.24, 8.54], "Lu108": [6.24, 8.37, 8.24]}}, {"charge": "−1", "unpaired_electrons": 0, "lowest_of_the_charges_tried_at_fermi_levels": "above 0.81 eV", "formation_energy_in_r2scan_ev": 2.72, "correction_included_in_hse06_ev": 0.02, "bonds_of_the_added_Lu": "O at 2.08, O at 2.13, O at 2.13, O at 2.24, O at 2.39, O at 2.39, O at 2.47 Å", "unpaired_electrons_tried_in_either_method": [0], "starts": {"HSE06": 2, "r²SCAN": 7}, "largest_force_ev_per_angstrom": 0.015}]}